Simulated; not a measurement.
{"formula": "C4H11NO2", "space_group": "P2_1/c", "property": "refractive index and optical absorption", "method": {"name": "r²SCAN+rVV10 by independent particles, moved to HSE06's gap, without excitons, local fields, phonons or spin–orbit coupling", "program": "dft", "known_error": "In our tests on three crystals of molecules or rare-gas atoms the refractive index was 6 to 9% too high, partly because their relaxed cells are denser than the measured ones."}, "notes": ["The onsets rest on HSE06's gap, which is too narrow in such crystals, and leave out excitons, which lower a real edge and so take back much of that error, or reverse it. In our two tests, that gap lay 0.3 and 0.4 eV above the measured edge of absorption.", "The remaining notes are on the crystal's structure and ground state.", "In a crystal of molecules, the gap in r²SCAN+rVV10 was typically 35 to 45% narrower than by G₀W₀ in our tests."], "values": {"refractive_index_at_long_wavelengths": 1.57, "electronic_permittivity": 2.45, "refractive_index_at_589_nm": 1.58, "birefringence_at_long_wavelengths": 0.006, "birefringence_at_589_nm": 0.005, "abbe_number": 73, "onset_of_direct_absorption_at_1_per_μm_eV": 7.51, "onset_above_band_gap_eV": 0.63, "onset_of_direct_absorption_at_10_per_μm_eV": 7.83, "direct_absorption_at_589_nm_per_μm": 0, "efficiency_of_an_ideal_solar_cell_0.5_μm_thick_by_direct_absorption_percent": 0.0}, "structure": {"cell": {"a": 5.919, "b": 10.5, "c": 10.301, "beta": 123.67}, "sites": [["C", "4e", 0.0326, 0.1416, 0.3712], ["C", "4e", 0.0848, 0.1495, 0.2418], ["C", "4e", 0.1692, 0.6076, 0.4119], ["C", "4e", 0.3296, 0.0683, 0.2811], ["H", "4e", -0.0145, 0.0428, 0.3833], ["H", "4e", -0.0024, 0.1597, 0.7065], ["H", "4e", 0.1448, 0.7009, 0.1627], ["H", "4e", 0.1415, 0.6186, 0.5078], ["H", "4e", 0.2142, 0.5077, 0.4066], ["H", "4e", 0.2117, 0.2013, 0.5918], ["H", "4e", 0.317, 0.191, 0.8295], ["H", "4e", 0.3431, 0.6649, 0.4362], ["H", "4e", 0.3615, 0.079, 0.1861], ["H", "4e", 0.4602, 0.6017, 0.875], ["H", "4e", 0.511, 0.1046, 0.3886], ["O", "4e", 0.263, 0.1871, 0.5127], ["O", "4e", 0.2838, 0.5606, 0.7997], ["N", "4e", 0.1508, 0.2187, 0.725]], "relaxed_in": "r²SCAN+rVV10", "starting_structure": "a measured one from the Crystallography Open Database"}, "ground_state": {"method": "r²SCAN+rVV10", "program": "dft", "energy_above_hull_meV_per_atom": 115, "magnetic_order": "none"}, "notes_on_the_results": {"notes": ["Every transition is moved up by 1.15 eV, which makes the least direct gap 6.89 eV, as in HSE06. That is also its band gap.", "The transition across r²SCAN+rVV10's least direct gap, at Γ, is forbidden or nearly so: its Kane energy 2|p|²/m is under 0.01 eV. The first transition at that point whose mean Kane energy is 1 eV or more lies 1.61 eV higher.", "Direct absorption that is under 1 per μm, but can still matter in a thick piece, begins at the least direct gap of 6.89 eV.", "Some polarisation reaches 1 per μm at 7.49 eV, and at 7.66 eV all of them do, a spread of 0.17 eV. The first polarisation lies along b and the last nearly perpendicular to the bc plane, 90° apart.", "The remaining notes are on the crystal's structure and ground state.", "Its volume ends 7% smaller than in the measured structure from which it began. The calculation leaves out thermal and zero-point expansion."]}, "run_times": {"this_property": ["HSE06 single point with band energies (72 atoms, 12 k-points, bands at 6 k-points): 23 s on 16 vCPUs (AMD EPYC).", "r²SCAN+rVV10 single point with independent-particle optics (72 atoms, 36 k-points, 18-point k-mesh for the optics, 244 bands, k·p interpolation between the k-points): 42 s on 16 vCPUs (AMD EPYC).", "r²SCAN+rVV10 single point with independent-particle optics (72 atoms, 36 k-points, 1 k-point for the optics, 112 empty bands): 24 s on 16 vCPUs (AMD EPYC).", "Together these used 24 vCPU-minutes."]}}